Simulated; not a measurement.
{"formula": "Mg2HgZnSe4", "space_group": "I-42m", "property": "point defect", "of": {"defect": "Li on Zn's site"}, "method": {"name": "r²SCAN+rVV10 supercell at one k-point, searched from several starting structures in PBEsol, corrected for its size, and set against HSE06's band edges", "program": "VASP 6.6.1, with our DFT code for the band edges and the permittivity, and pydefect 0.10.1 for the correction", "known_error": "Twenty-four acceptors' levels were 0.26 eV from measured ones on average, and mostly too deep; formation energies were 0.5 eV off for Schottky and Frenkel pairs, nearly all in halides, and a like calculation of neutral oxygen vacancies was 0.8 eV off."}, "notes": ["Charges from +1 to −1 were calculated, in a supercell of 48 atoms whose images lie 11.1 Å apart. There, at one mean-value k-point, away from Γ, VASP relaxed nine defect structures with PBEsol, and then, with r²SCAN+rVV10, the best at each charge that the defect held. A relaxation stops, often at its first step in the second functional, once it is predicted to gain under 4 meV more in the first or 8 meV in the second, and that gain is counted. One that runs out of steps may have up to 50 meV left. The size correction (after Kumagai and Oba) uses a static permittivity of 9.8 to 10.1 by axis.", "This Li has no valence electron left to give once the defect's charge is −1, so at +1 the further holes are on the host's atoms. Only the nearest neighbours are listed, so longer bonds may be left out.", "The remaining notes are on the crystal's structure and ground state.", "The gap in r²SCAN+rVV10 is typically 20 to 30% too narrow, by our tests.", "With spin–orbit coupling a gap in r²SCAN+rVV10 is usually too narrow, so it needn't be nearer the real one than the gap without."], "caution": "Some of these results are doubtful; see the notes after them.", "values": {"host_band_gap_eV": 2.13, "stable_charges": [1, -1], "further_charges_may_be_stable": true, "transition_levels": [{"charges": "+1/-1", "above_valence_band_eV": 0.41, "below_conduction_band_eV": 1.72}], "formation_energy_with_fermi_level_at_valence_band_top_eV": {"+1": 0.63, "-1": 1.46}, "formation_energy_with_fermi_level_in_mid_gap_eV": 0.39, "growth_for_these_energies": {"favours_the_defect": "most", "chemical_potentials_from_elements_at_0_K_eV": {"Li": -2.1, "Zn": -1.59}, "in_equilibrium_with": ["the phases into which the crystal would decompose, in its place", "solid MgSe from the Materials Project", "solid ZnSe from the Materials Project", "solid Li₂Se from the Materials Project", "solid MgSe₂ from the Materials Project"]}}, "structure": {"cell": {"a": 5.936, "c": 11.681}, "sites": [["Mg", "4d", 0, 0.5, 0.25], ["Hg", "2a", 0, 0, 0], ["Zn", "2b", 0, 0, 0.5], ["Se", "8i", 0.2338, 0.2338, 0.3747]], "relaxed_in": "r²SCAN+rVV10", "starting_structure": "a calculated one from the Alexandria database"}, "ground_state": {"method": "r²SCAN+rVV10", "program": "our DFT code", "energy_above_hull_meV_per_atom": 29, "magnetic_order": "none"}, "notes_on_the_results": {"notes": ["Aligned by the mean electrostatic potential, HSE06's valence-band top lies 0.31 eV below r²SCAN+rVV10's, and its conduction-band bottom 0.21 eV above r²SCAN+rVV10's, whose gap is 1.61 eV with the supercell's settings. These values leave out spin–orbit coupling, which narrows the ground state's gap by 0.11 eV. Unless it is said below, a deep level stays put while those edges move, so its depth changes by that edge's shift.", "The level (+1/−1) takes more than one electron at once, but there the charge 0 lies 0.05 eV higher with its hole self-trapped (and its self-interaction taken out), so near that a negative U isn't shown.", "At a charge of −1, it has 4 Se at 2.49 Å, where Zn had 4 Se at 2.45 Å. At a charge of +1, it has 4 Se at 2.38 to 2.52 Å, where Zn had 4 Se at 2.45 Å, and lies 0.5 Å off the site, and 2 Se atoms have moved 0.8 Å off their sites, and two Se have formed a bond of 2.43 Å.", "These energies put the crystal 29 meV per atom above its competing phases of other formulas, which is within the functional's error, so it is taken as level with them, which narrows the chemical potentials' range or fixes them.", "The following capture's numbers are only for information, and aren't settled, since one of its two states is never stable. At a charge of 0 the defect can capture an electron from the conduction-band bottom, which frees 1.78 eV. The atoms then move, by 5.7 amu^½ Å in mass-weighted distance, and give 0.50 eV to phonons, so the emission peaks at 1.27 eV. Of that relaxation, 0.12 eV is the correction for the cell's size, mostly for the ions' polarisation beyond it. The motion and its forces are only those within the cell. By the forces that set off that motion, the phonons' mean energy is 24 meV, and so the Huang–Rhys factor is 21. That makes the band 0.26 eV wide at half its height in the cold, and 0.39 eV at 300 K. The two states' parabolas cross 0.81 eV up, which is the classical barrier to capture without light. Any error in HSE06's gap passes into these energies. This capture is at the level (0/−1), 0.36 eV above the valence-band top and 1.78 eV below the conduction-band bottom. That isn't among the levels above, since the state at a charge of 0 misses being stable by 0.05 eV where it comes nearest. In that state the hole traps itself. 57% of its orbital is on one Se, with 6% on another Se nearby. The first Se's bond to Li, of 2.49 Å, lengthens by 0.42 Å, its 2 bonds to Mg, of 2.51 Å, lengthen by 0.06 Å, and its bond to Hg, of 2.61 Å, lengthens by 0.11 Å. The Se moves 0.37 Å relative to those neighbours.", "With the Fermi level at the valence-band top, the formation energy is 1.10 eV at a charge of 0. By these runs that charge is never stable.", "With the Fermi level less than 0.68 eV below the conduction-band bottom its energy is below zero, so it would form until it had pushed the Fermi level back."]}, "run_times": {"this_property": ["Our DFT code, r²SCAN single point, 2 runs (8 atoms): 8 s (75 k-points) and 9 s (200 k-points) on 4 vCPUs (Intel Xeon 6975P-C).", "Our DFT code, r²SCAN single point with band energies, 3 runs (8 atoms): from 9 s (75 k-points, bands at 3 k-points) to 15 s (75 k-points, bands at 49 k-points) on 4 vCPUs, summing to 33 s.", "Our DFT code, HSE06 single point (8 atoms, 75 k-points): 30 s on 16 vCPUs (AMD EPYC).", "Our DFT code, r²SCAN DFPT Γ-point phonons, permittivity and Born charges with their ground state (8 atoms, 75 k-points, 7×7×7 k-mesh for the density and further k-points of its own for the field's response): 88 s on 4 vCPUs (AMD EPYC 9R45).", "pydefect, finite-size charge corrections, 11 runs: 2 to 4 s each on 4 vCPUs (AMD EPYC), summing to 28 s.", "Its runs, timed or not, include those on the perfect crystal, and any on an element, but not those behind its hull of competing phases."]}}